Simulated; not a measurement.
{"formula": "TiTa2Se2S4", "space_group": "P3m1", "property": "Bader charges", "method": {"name": "r²SCAN+rVV10, with Bader's analysis of the density", "program": "our DFT code", "known_error": "In our tests on over 100 crystals, our DFT code's and VASP's mean charges of an element differed by 0.01 e in the median, and by about 0.3 e at most, in perchlorates, where our DFT code's match a calculation with all the electrons."}, "notes": ["A Bader charge is not an oxidation state: in a salt it's usually smaller, and in an alloy it also counts how the atoms share the space.", "Our own script averages the atoms' charges, and gives any maximum of the density on a bond between two like atoms of a non-metal or metalloid to those atoms.", "Electrons between the atoms, as in an electride, count as an atom's unless the density has a maximum there.", "The values leave out spin–orbit coupling.", "The remaining notes are on the crystal's structure and ground state.", "The magnetic orders were compared without spin–orbit coupling, which is strong on Ta, and can change which is lowest."], "caution": "The crystal's structure or ground state is in some doubt; see the notes after the results.", "structure": {"cell": {"a": 3.37, "c": 19.287}, "sites": [["Ti", "1a", 0, 0, 0], ["Ta", "1a", 0, 0, 0.3532], ["Ta", "1b", "1/3", "2/3", 0.6715], ["Se", "1b", "1/3", "2/3", 0.0844], ["Se", "1b", "1/3", "2/3", 0.9155], ["S", "1a", 0, 0, 0.5916], ["S", "1a", 0, 0, 0.7516], ["S", "1b", "1/3", "2/3", 0.2732], ["S", "1b", "1/3", "2/3", 0.4332]], "relaxed_in": "r²SCAN+rVV10", "starting_structure": "a calculated one from the Alexandria database"}, "values": {"mean_charges_e": {"Ti": 1.63, "Ta": 1.88, "Se": -0.81, "S": -0.94}, "mean_basin_volumes_Å3": {"Ti": 9.6, "Ta": 12.8, "Se": 28.4, "S": 24.4}}, "ground_state": {"method": "r²SCAN+rVV10", "program": "our DFT code", "energy_above_hull_meV_per_atom": 67, "magnetic_order": "ferromagnetic", "kind_of_order_is_decided_in_this_method": false}, "notes_on_the_results": {"notes": ["The remaining notes are on the crystal's structure and ground state.", "The magnetic order is undecided, since the lowest states are too close to rank with confidence. DFT often gives a metal weak moments that the real one lacks, so this one's may not be real."]}, "run_times": {"this_property": ["Our DFT code, r²SCAN+rVV10 single point with Bader charges (9 atoms, 450 k-points, spin-polarised): 61 s on 16 vCPUs (AMD EPYC)."]}}